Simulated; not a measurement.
{"formula": "SnNbO4", "space_group": "Cm", "property": "dielectric response", "method": {"name": "r²SCAN perturbation theory, at 0 K", "program": "dft", "known_error": "In our tests against measurements, in r²SCAN, electronic permittivities over 5, in transition metals' compounds, were typically 16% too high (12 crystals), and static ones over 40 were from 6 to 130% too high, the largest worst (8, mostly measured at room temperature)."}, "notes": ["In our tests on crystals that have gaps under 1.5 eV and no Pb or Bi, the electronic permittivity was up to 40% off.", "The indices and the reflectance, at normal incidence, hold well below the gap and above the vibrations, and the polarisability is by Clausius and Mossotti's relation. A single permittivity is a mean over directions, and the single index and the reflectance follow from the mean electronic permittivity. The principal indices are listed lowest first, and the birefringence is their spread.", "Tensors have x along a and y in the plane of a and b, and a Born tensor is that of the atom at its site's listed position, with a row for each direction of the field. An element's sites are numbered in the structure's order.", "The listed frequencies are harmonic, at Γ and transverse, with each degenerate set given once. Stability away from Γ wasn't calculated.", "The static permittivity is for a cell that keeps its shape, so it leaves out any part from a piezoelectric strain.", "The values leave out spin–orbit coupling.", "The remaining notes are on the crystal's structure and ground state.", "The gap in r²SCAN is typically 20 to 30% too narrow, by our tests."], "caution": "Some of these results are doubtful; see the notes after them.", "values": {"static_permittivity": 45.0, "electronic_permittivity": 5.77, "ionic_permittivity": 39.3, "refractive_index": 2.4, "principal_refractive_indices": [2.364, 2.42, 2.423], "birefringence": 0.06, "reflectance_below_the_gap": 0.17, "electronic_polarisability_Å3_per_formula_unit": 11.6, "static_permittivity_tensor": [[31.0, 0, -3.1], [0, 66.7, 0], [-3.1, 0, 37.5]], "electronic_permittivity_tensor": [[5.65, 0, -0.12], [0, 5.87, 0], [-0.12, 0, 5.79]], "born_charges_e": [{"site": "Sn1", "mean": 3.31, "tensor": [[4.04, 0, -0.66], [0, 3.41, 0], [-0.4, 0, 2.48]]}, {"site": "Sn2", "mean": 4.69, "tensor": [[4.99, 0, 0.11], [0, 4.02, 0], [-0.04, 0, 5.05]]}, {"site": "Nb1", "mean": 7.07, "tensor": [[6.05, 0, -0.18], [0, 6.87, 0], [-0.41, 0, 8.28]]}, {"site": "Nb2", "mean": 7.65, "tensor": [[6.59, 0, 0.38], [0, 9.37, 0], [0.39, 0, 6.98]]}, {"site": "O1", "mean": -3.02, "tensor": [[-3.62, 0, 0.52], [0, -1.01, 0], [-0.29, 0, -4.42]]}, {"site": "O2", "mean": -3.03, "tensor": [[-2.84, 0, 1.86], [0, -0.89, 0], [1.64, 0, -5.35]]}, {"site": "O3", "mean": -2.48, "tensor": [[-3.78, 0, -0.63], [0, -1.01, 0], [-0.43, 0, -2.65]]}, {"site": "O4", "mean": -2.66, "tensor": [[-2.78, 0, -1.39], [0, -1.73, 0], [-0.77, 0, -3.48]]}, {"site": "O5", "mean": -2.53, "tensor": [[-2.19, 0, 0.13], [0, -3.06, 0], [0.25, 0, -2.34]]}, {"site": "O6", "mean": -2.97, "tensor": [[-2.05, 0, -0.07], [0, -5.58, 0], [0, 0, -1.28]]}, {"site": "O7", "mean": -3.46, "tensor": [[-1.61, 0, -0.06], [0, -7.63, 0], [-0.03, 0, -1.14]]}, {"site": "O8", "mean": -2.57, "tensor": [[-2.8, 0, -0.01], [0, -2.77, 0], [0.09, 0, -2.13]]}], "infrared_active_frequencies_cm-1": [74, 90, 105, 126, 139, 158, 180, 184, 188, 189, 224, 227, 245, 247, 267, 282, 304, 318, 318, 368, 371, 405, 423, 464, 467, 493, 497, 551, 618, 659, 728, 788, 815], "permittivity_that_each_adds": [3.77, 3.33, 1.65, 0.1, 1.93, 3.0, 0.03, 0.2, 5.65, 7.55, 3.0, 0.17, 1.28, 0.13, 1.0, 0.54, 0.8, 0.37, 0.99, 0.06, 0.7, 0.38, 0.11, 0.17, 0.13, 0.28, 1.27, 0.27, 0.14, 0.02, 0.01, 0.14, 0.11], "other_optical_frequencies_cm-1": [], "highest_polar_longitudinal_frequency_cm-1": 863}, "structure": {"cell": {"a": 13.219, "b": 3.832, "c": 6.277, "beta": 92.77}, "sites": [["Sn", "2a", 0, 0, 0], ["Sn", "2a", 0.4258, 0, 0.5137], ["Nb", "2a", 0.1408, 0, 0.5001], ["Nb", "2a", 0.2807, 0, 0.9718], ["O", "2a", 0.1363, 0, 0.8231], ["O", "2a", 0.1887, 0, 0.2219], ["O", "2a", 0.2797, 0, 0.6095], ["O", "2a", 0.3797, 0, 0.2095], ["O", "2a", 0.4414, 0, 0.8373], ["O", "2a", 0.5977, 0, 0.4812], ["O", "2a", 0.7957, 0, 0.9326], ["O", "2a", 0.9764, 0, 0.5171]], "relaxed_in": "r²SCAN", "starting_structure": "a calculated one from the Alexandria database"}, "ground_state": {"method": "r²SCAN", "program": "dft", "energy_above_hull_meV_per_atom": 103, "magnetic_order": "none"}, "notes_on_the_results": {"notes": ["The k-mesh may be coarse for the vibrations. It wasn't refined further, since a small error in their forces would change the static permittivity by under 4%.", "Of the 39.3 that the ions add to the mean permittivity, 7.55 comes from the vibration at 189 cm⁻¹ (kinetic energy 65% O and 29% Nb), 5.65 from that at 188 cm⁻¹ (88% O and 11% Sn) and 3.77 from that at 74 cm⁻¹ (57% Sn and 35% Nb). The polar vibrations' mean frequency, weighted by what each adds and taken over inverse squares, is 140 cm⁻¹.", "The lowest optical vibration's kinetic energy is 57% Sn and 35% Nb, and the highest one's 97% O."]}, "run_times": {"this_property": ["r²SCAN DFPT Γ-point phonons, permittivity and Born charges with their ground state (12 atoms, 120 k-points, further k-points of its own for the field's response): 4.9 min on 4 vCPUs (Intel Xeon Platinum 8375C)."]}}